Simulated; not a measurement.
{"formula": "CdCr2Se4", "space_group": "Fd-3m", "property": "sound speeds, the Debye temperature, and rough estimates of the thermal conductivity", "method": {"name": "Christoffel's equation for sound, starting from the crystal as relaxed in optB86b-vdW", "program": "VASP 6.6.1", "run_in": "optB86b-vdW", "by_quantity": ["Debye temperature, longitudinal speed of sound, transverse speed of sound: optB86b-vdW, from the elastic constants"], "in_general": "The elastic constants, from strained cells in the ground state's own method, give the speeds and the Debye temperature. Cahill's model gives the conductivity of a glass, and Slack's formula a rough one for the crystal, with no scattering calculated and the anharmonicity guessed from Poisson's ratio. In our test on 51 measured crystals, with r²SCAN's elastic constants, Slack's was typically off by a factor of 2.6, either way. The ground state's own program gives the stresses. Our own scripts fit the elastic constants to them, and apply the published formulas."}, "structure": {"origin_choice": 2, "cell": {"a": 10.78}, "sites": [["Cd", "8a", 0.125, 0.125, 0.125], ["Cr", "16d", 0.5, 0.5, 0.5], ["Se", "32e", 0.2651, 0.2651, 0.2651]], "relaxed_in": "optB86b-vdW", "starting_structure": "a measured one from the Crystallography Open Database"}, "values": {"longitudinal_sound_speed_of_a_polycrystal_in_km/s": 4.28, "shear_sound_speed_of_a_polycrystal_in_km/s": 2.06, "Debye_mean_of_the_sound_speeds_in_km/s": 2.29, "highest_sound_speed_in_any_direction_in_km/s": 4.51, "lowest_sound_speed_in_any_direction_in_km/s": 1.64, "acoustic_impedance_of_a_polycrystal_in_MRayl": 24.1, "Debye_temperature_from_the_elastic_constants_in_K": 242, "least_lattice_thermal_conductivity_at_300_K_by_Cahill's_model_in_W/(m_K)": 0.56, "lattice_thermal_conductivity_at_300_K_by_Slack's_formula_in_W/(m_K)": 1.2}, "notes_on_the_results": {"notes": ["Sound, from the elastic constants by VASP's optB86b-vdW: in a polycrystal 4.28 km/s lengthwise and 2.06 in shear, from a bulk modulus of 71.3 GPa, a shear modulus of 23.9 GPa and a density of 5.64 g/cm³. Its acoustic impedance is 24.1 MRayl.", "The three waves' speeds in km/s are 4.03, 2.40 and 2.40 along a. Over all directions they range from 1.64 to 4.51.", "Debye temperature: 242 K, from a mean speed of 2.29 km/s, which is over the single crystal's directions and weights the slowest waves most.", "Cahill's model gives 0.56 W/(m K) at 300 K for the conductivity that its lattice would have as a glass, which is roughly the least that it could have.", "Slack's formula gives 1.2 W/(m K) at 300 K, for 14 atoms in the primitive cell and a Grüneisen parameter of 2.13, which is only guessed from Poisson's ratio, 0.35. No scattering of phonons was calculated."]}, "run_times": {"this_calculation": ["The learned potential PET-OMat, finite-difference Hessian to precondition DFT's relaxation, 3 runs (14 atoms): 14 s each on 4 vCPUs (AMD EPYC), summing to 42 s.", "VASP, optB86b-vdW relaxation in a fixed cell for the elastic constants, 3 runs (14 atoms, 8×8×8 k-mesh, spin-polarised): from 9.8 min (2 steps) to 37 min (3 steps) on 16 vCPUs, summing to 80 min.", "Together these used 22 vCPU-hours."]}}